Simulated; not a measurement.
{"formula": "CaPb2As2O6", "space_group": "C2/m", "property": "spin–orbit splittings at the band edges", "method": {"name": "r²SCAN with spin–orbit coupling", "program": "dft", "known_error": "In our tests on 11 semiconductors with no atom heavier than tellurium, r²SCAN's split-off energies were typically 5% under the measured ones (in Carrier and Wei, arXiv:cond-mat/0403409), while its gaps are usually too narrow, and its spin splittings have had only one test against measurement (Sakano et al., arXiv:1205.3005)."}, "notes": ["The bands, and so the gap, were made self-consistent with spin–orbit coupling, with no atom moved.", "The crystal has an inversion, which with time reversal keeps every level twofold, so no band's spins are split.", "Coordinates of k are in the reciprocal axes of the conventional cell.", "The remaining notes are on the crystal's structure and ground state.", "The gap in r²SCAN is typically 20 to 30% too narrow, by our tests.", "With spin–orbit coupling a gap in r²SCAN is usually too narrow, so it needn't be nearer the real one than the gap without."], "values": {"r²SCAN_gap_without_the_coupling_eV": 2.36, "r²SCAN_gap_with_the_coupling_eV": 2.07, "valence_top_at": "zone-boundary point k = (1, 0, −0.5)", "conduction_bottom_at": "near k = (0.75, 0, −0.35)", "valence_spin_splitting_meV": 0, "valence_spin_splitting_coefficient_α_eV_Å": 0, "conduction_spin_splitting_meV": 0, "conduction_spin_splitting_coefficient_α_eV_Å": 0}, "structure": {"cell": {"a": 10.545, "b": 5.602, "c": 7.822, "beta": 129.24}, "sites": [["Ca", "2a", 0, 0, 0], ["Pb", "4i", 0.3997, 0, 0.5924], ["As", "4i", 0.2646, 0, 0.8667], ["O", "4i", 0.0646, 0, 0.7612], ["O", "8j", 0.2124, 0.2662, 0.2707]], "relaxed_in": "r²SCAN", "starting_structure": "a calculated one from the Alexandria database"}, "ground_state": {"method": "r²SCAN", "program": "dft", "energy_above_hull_meV_per_atom": 30, "magnetic_order": "none"}, "notes_on_the_results": {"notes": ["Without the coupling, neither edge is a threefold level that lies clear of the other bands, so no split-off energy is given."]}, "run_times": {"this_property": ["r²SCAN+SOC single point with band energies (11 atoms, 48 k-points, with a search for the band edges over many further k-points): 18 s on 16 vCPUs (Intel Xeon)."]}}